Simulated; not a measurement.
{"formula": "Nb5Ir", "space_group": "Cmmm", "property": "optical response and colour of a metal", "method": {"name": "r²SCAN", "program": "dft", "known_error": "In our tests on 21 metals, its reflectance near 633 nm missed the measured one by 4 percentage points in the median, but by 19 to 28 in copper, TiN and AuAl₂, and in an earlier test by 38 in VN."}, "notes": ["The spectrum is that of independent particles, without local fields or spin–orbit coupling. The free electrons' damping isn't calculated, but taken as 0.1 eV. The transitions between bands are smeared by 0.1 eV, and their lifetimes, which would smooth peaks and dips, are left out.", "A reflectance is a flat surface's at normal incidence, and the colour is that of its mirror reflection in daylight. They and ε are means over polarisations. The film is free-standing and has that mean ε, and the sunlight is AM1.5G. The sphere is far smaller than the wavelength, and a value for a range is a mean over photon energy.", "The lowest plasmon is taken as the first energy at which ε₁ rises through zero with an ε₂ under 2, or under 5 if that zero is sharp. The strongest peak of energy loss can lie far higher. Over 8 eV ε₁ often grazes zero, so the plasmon can be many eV wide, and another zero could have counted. Its energy hasn't been tested against measurement."], "values": {"unscreened_plasma_energy_of_free_electrons_eV": 5.66, "least_unscreened_plasma_energy_over_polarisations_eV": 4.79, "polarisation_of_plasmon_and_onset": "along a", "lowest_plasmon_eV": 12.32, "interband_onset_eV": null, "reflectance_percent": {"450 nm": 63, "550 nm": 65, "633 nm": 65, "650 nm": 65}, "permittivity_at_633_nm": {"ε1": -4.9, "ε2": 36}, "interband_ε2": {"0.5 eV": 86, "0.75 eV": 66, "1 eV": 52, "1.25 eV": 44, "1.5 eV": 40, "2 eV": 35, "3 eV": 19, "5 eV": 16}, "plasmonic_quality_−ε1/ε2_at_633_nm": 0.14, "colour_CIELAB": {"L*": 84, "a*": -1, "b*": 2, "C*": 2}, "sunlight_absorbed_by_an_opaque_piece_percent": 33, "daylight_through_a_10_nm_film_percent": 12, "width_of_hyperbolic_range_eV": 0.0, "absorption_of_a_small_sphere_in_water_um2_per_um3": {"400 to 700 nm": 10, "700 to 1350 nm": 3.3}, "mean_interband_ε2_from_800_to_2500_nm": 55}, "structure": {"cell": {"a": 4.569, "b": 9.817, "c": 4.599}, "sites": [["Nb", "2a", 0, 0, 0], ["Nb", "4i", 0, 0.3351, 0], ["Nb", "4j", 0, 0.1638, 0.5], ["Ir", "2c", 0.5, 0, 0.5]], "relaxed_in": "r²SCAN", "starting_structure": "a calculated one from the Alexandria database"}, "ground_state": {"method": "r²SCAN", "program": "dft", "energy_above_hull_meV_per_atom": 27, "magnetic_order": "none"}, "notes_on_the_results": {"notes": ["The free electrons' plasma energy is 5.66 eV (6.4 along a, 4.8 along b and 5.7 along c). The plasmon is given for light polarised along a, where the crystal conducts best. That polarisation's ε₁ first rises through zero at 1.66 eV, but with an ε₂ of 35 that is too damped to count as a plasmon. The lowest zero that is sharp, or has little loss, is the plasmon at 12.32 eV.", "For light polarised along a, the ε₂ of the transitions between bands is already over 1 at 0.3 eV, the lowest energy that is looked at, so no onset is given. A clear window, in which it stays under 1 just above the plasmon, is looked for only where the plasmon lies under 5 eV.", "At 633 nm, depending on the polarisation, it reflects 65% along a, 68% along b and 63% along c, a contrast of 5 points.", "The absorption of a small sphere of it in water has no strong, clear peak between 0.5 and 5 eV, but rises to 34 μm² per μm³ by 5 eV. The sphere's plasmon needs ε₁ near −3.5 and a small ε₂.", "From 3.86 eV to 4.13 eV, ε₁ is negative for one polarisation and positive for another, and that is the widest of several such stretches. But to count as hyperbolic it has to be larger in size than ε₂ in both, and no such range is 0.05 eV wide. Within that stretch it comes nearest at 4.00 eV, where ε is 1.6 + 18i along a, −2.0 + 15i along b and −0.22 + 16i along c."]}, "run_times": {"this_property": ["r²SCAN single point with independent-particle optics (6 atoms, 640 k-points, 320-point k-mesh for the optics, 104 bands, k·p interpolation between the k-points): 54 s on 4 vCPUs (AMD EPYC)."]}}